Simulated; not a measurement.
{"material": "amorphous Ti₅₀Si₂₄La₁₃Nb₁₃ oxide", "nominal_atomic_percent": {"La": 4.33, "Nb": 4.33, "O": 66.67, "Si": 8.0, "Ti": 16.67}, "how_its_cells_were_made": "The learned potential PET-MAD-S 1.6 cooled 6 melts of about 100 atoms (starting temperature 3100 to 3900 K) at 67 to 87 K/ps, with its pressure corrected to DFT's, to 45% of their starting temperature, and then to 300 K in a few ps. VASP, in r²SCAN+rVV10 without spin, then relaxed each glass's atoms and volume at 0 K. Springs kept the hot anions from pairing. So fast a quench leaves more disorder than a real glass has, and the composition may really crystallise or unmix.", "cell": "Number 4 of 6. One cell's values scatter about the glass's.", "atoms_in_the_cell": {"La": 4, "Nb": 4, "O": 66, "Si": 8, "Ti": 17}, "structure": {"method": "A learned potential's quench, last relaxed in r²SCAN+rVV10 by our DFT code.", "cubic_cell_side_angstrom": 10.854, "positions_angstrom": {"La": [[2.42, 7.35, 0.72], [9.5, 6.93, 0.7], [10.02, 10.76, 0.85], [6.98, 9.3, 8.76]], "Nb": [[0.22, 7.26, 6.03], [8.75, 1.31, 8.16], [10.7, 3.42, 10.43], [4.46, 0.79, 3.8]], "O": [[6.24, 9.4, 0.05], [9.26, 3.08, 9.12], [2.43, 3.89, 8.05], [6.77, 2.96, 5.9], [8.65, 0.26, 9.66], [5.17, 7.43, 8.15], [9.72, 7.8, 4.75], [8.86, 1.21, 4.67], [7.89, 9.63, 4.34], [10.56, 0.75, 7.36], [3.3, 6.42, 3.14], [0.57, 7.46, 10.07], [5.02, 5.05, 7.35], [1.69, 2.47, 5.95], [3.57, 9.69, 0.64], [5.0, 10.44, 8.3], [4.11, 2.55, 4.52], [0.44, 4.87, 9.33], [5.32, 10.81, 2.22], [6.73, 3.24, 0.48], [3.86, 3.84, 1.46], [1.09, 9.34, 1.55], [9.46, 2.74, 6.56], [1.61, 8.43, 5.36], [8.32, 5.01, 5.23], [1.99, 4.07, 3.24], [6.96, 2.46, 8.71], [9.07, 4.75, 10.81], [7.4, 7.26, 3.48], [7.96, 0.59, 2.32], [6.44, 5.39, 9.91], [9.29, 2.25, 0.82], [2.82, 6.16, 9.23], [4.46, 2.37, 7.15], [3.22, 5.05, 5.4], [1.16, 1.13, 1.42], [3.93, 0.11, 5.59], [2.98, 10.2, 3.54], [2.05, 3.27, 10.62], [7.65, 4.71, 7.79], [7.65, 0.25, 7.22], [9.74, 6.2, 7.02], [0.62, 6.19, 1.77], [4.47, 6.23, 0.16], [0.49, 9.96, 9.6], [10.4, 3.23, 4.25], [2.85, 1.46, 8.95], [6.28, 0.86, 4.37], [6.06, 5.45, 2.21], [3.35, 1.53, 2.33], [0.88, 5.92, 4.43], [9.22, 8.73, 2.23], [0.28, 1.69, 9.78], [0.7, 0.28, 4.79], [7.69, 3.38, 3.23], [1.4, 6.13, 7.06], [0.35, 3.65, 1.47], [5.05, 8.22, 2.15], [4.8, 7.85, 5.09], [9.15, 5.46, 2.7], [2.18, 10.52, 7.26], [4.47, 3.75, 9.67], [7.26, 7.04, 6.6], [9.14, 8.43, 9.64], [10.85, 8.49, 7.51], [5.86, 5.64, 4.72]], "Si": [[3.06, 3.05, 9.35], [10.68, 8.51, 9.12], [1.69, 5.34, 8.41], [7.73, 0.31, 3.94], [8.62, 8.35, 3.68], [8.26, 5.74, 6.71], [5.14, 9.57, 1.19], [2.41, 5.43, 4.07]], "Ti": [[2.26, 2.91, 1.71], [4.74, 5.96, 9.1], [7.39, 5.35, 3.5], [7.79, 2.36, 1.7], [3.29, 3.29, 5.94], [1.05, 0.51, 8.56], [8.42, 3.04, 5.1], [6.07, 3.4, 7.44], [2.1, 10.14, 5.3], [7.72, 4.04, 9.77], [5.09, 7.01, 3.48], [5.48, 6.68, 6.32], [3.9, 0.54, 7.47], [0.01, 4.87, 2.91], [0.01, 1.91, 5.44], [2.32, 10.59, 1.79], [5.24, 4.63, 0.69]]}}, "density": {"method": "The volume that VASP's r²SCAN+rVV10 gave after the learned potential's quench.", "known_error": "It was 4% from the measured density (root mean square) in 45 oxide glasses and dense films.", "g_per_cm3": 3.92}, "thermal_conductivity": {"method": "Calculated by the harmonic theory of Allen and Feldman, in r²SCAN+rVV10 without spin, by our plane-wave PAW DFT code. That relaxed the cell's atoms again at its volume, to 0.003 eV/Å, and found its force constants by perturbation theory, at 500 eV and Γ. They were interpolated to 4×4×4 wavevectors, with the long-ranged forces of the Born charges. A mode's diffusivity sums its couplings to the others by the heat flux, and we gave that sum's delta function a Gaussian's standard deviation of 1.3 meV, which is four spacings of the lower half of the modes. The modes have Bose–Einstein statistics, and the structure is frozen at every temperature. Anharmonicity, the long free paths of sound waves, any electrons' heat and a film's interfaces are left out.", "known_error": "It usually reads low, and it failed its check on films. For about 55 bulk oxide glasses at room temperature, it gave a median 0.8 of the measured value, and 0.65 to 1.1 for eight in ten. About a quarter of those were measured as diffusivities, which we multiplied by our own heat capacities. For 19 oxide and nitride films the median was 0.8 too, but that range was 0.5 to 1.6, and it predicted the changes between one laboratory's films no better than assuming none. In–Zn and In–Ga–Zn oxides read 0.45 to 0.75, and no oxide of Hf or Zr could be checked. Other temperatures are nearly unchecked, and the cold values can be much lower still, as Si₃N₄'s was at 100 K.", "at_300_k_w_per_m_k": 0.866, "along_x_y_and_z_at_300_k_w_per_m_k": [0.941, 0.776, 0.881], "by_temperature_w_per_m_k": {"100 K": 0.404, "150 K": 0.579, "200 K": 0.705, "250 K": 0.798, "300 K": 0.866, "400 K": 0.955, "500 K": 1.01, "600 K": 1.04}}, "dielectric_response": {"method": "Perturbation theory in r²SCAN+rVV10 by our DFT code, on a shifted 2×2×2 mesh, with the ions' part from the harmonic modes at Γ. One soft mode can dominate that part in a cell.", "known_error": "These weren't themselves checked against measurements. In 356 oxide cells both constants were a median 2% above those of a method in VASP, whose static constant erred by about 25% against measured oxides. That one was 1.6 to 1.8 times too high for five of nine films with much La or Zr, and only 0.4 to 0.6 of the four highest measured constants, those of Nb₂O₅, SrTa₂O₆, LaLuO₃ and a bismuth borate.", "electronic_dielectric_constant": 4.22, "static_dielectric_constant": 17.8, "mean_born_charges_e": {"La": 4.45, "Nb": 6.11, "O": -2.34, "Si": 3.85, "Ti": 4.78}}, "run_times": ["r²SCAN+rVV10 relaxation, perturbation theory with a field and Allen–Feldman sums in our DFT code (99 atoms): 379 s on 16 vCPUs (AMD EPYC)."]}